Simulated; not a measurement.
{"property": "capture of carriers at a defect's level", "host": "wurtzite AlN", "formula": "AlN", "space_group": "P6_3mc", "defect": "Be on a site of Al next to a vacancy of Al", "symbol": "Be_Al–v_Al", "level": "(+1/0)", "method": "Every value is calculated by DFT, and not measured, in our plane-wave PAW DFT code. Each is under its method's name: the screened hybrid HSE06; DD-r²SCAN, which is r²SCAN with a share of 1/ε∞ = 0.236 of unscreened exact exchange; the middle-range hybrid HISS; or plain r²SCAN, whose gap is too narrow. The cell has 160 sites, on r²SCAN's lattice, with one mean-value k-point and smooth cutoffs centred on 480 eV (HSE06 and HISS) and 510 eV (DD-r²SCAN and r²SCAN). Each charge's start came from a search of many sites, shapes and spins in r²SCAN and HSE06, on an earlier build. HSE06 relaxed those starts. To find two states that a downhill path joins, one charge's structure is then given the other charge and relaxed. Each method relaxed both states at those spins, and followed each along the line through the minima, with closed shells kept unpolarised. Lower electronic states were searched for at both minima's structures, and not at the other points. The points take a looser SCF tolerance than the default, which moved a test's energy by under 0.2 meV. Where the carrier leaves its orbital on the defect, the difference of the two curves is extended as a straight line. Levels have Kumagai and Oba's correction (Phys. Rev. B 89, 195205), and count from that method's own band edges. The ions beyond the cell are added, as a second vibration that a point charge displaces, to the relaxation energies, Huang–Rhys factors, light, barriers and cross-sections. Cross-sections follow Alkauskas, Yan and Van de Walle (Phys. Rev. B 90, 075202), on each method's anharmonic curves. All take HSE06's electron–phonon coupling with the bands within 26 meV of the edge, uncorrected for the cell's charge, and a point charge's Sommerfeld factor at HSE06's harmonic mean mass. That analysis is by our own code. There is no spin–orbit coupling, dispersion term, vibrational entropy or narrowing of the gap by vibrations.", "lab_check": {"result": "This kind missed most of the marks that were set before it was compared with measurements. Only its levels passed. The figures are HSE06's, mostly for Si, Ge and GaN, and no gate oxide or silicon nitride was checked.", "levels": "Passed in HSE06 and DD-r²SCAN, and missed in the other two. 55 of 57 were found, and missed by 0.13 eV on average (10% of the gap), and by up to 0.67. DD-r²SCAN's missed by 0.13, HISS's by 0.18 and r²SCAN's by 0.28. Differences within a host missed by 0.14 eV, which is 90% of their mean size, though those over 0.2 eV had the right sign in 93% of pairs. The only three in oxides (Ga₂O₃ and ZnO) were all about 0.4 eV too shallow (34 to 71% of their depth). HSE06's gaps of GaN and AlN are 8% too narrow, and the other hybrids' 5 to 16% too wide. Oxides' gaps may be further off.", "relaxation_energies": "Missed. 20 were too large by 0.17 eV on average (53% of the measured mean), as an offset and not a factor, and the other hybrids' were larger still. In GaN about 0.07 eV of that comes from how the measured ones are defined. Changes within a host were good to 28%, and those over 0.1 eV had the right sign in 96% of pairs. Ten phonon energies were 37% too low, largely as they leave out the ions beyond the cell.", "light": "Missed. All 16 energies were too low, by 0.45 eV on average (17%; DD-r²SCAN's missed by 12% and HISS's by 11%) and by up to 1.3 in ZnO, though changes over 0.2 eV within a host all had the right sign. Ten widths in GaN were within 11% on average, but their order was unreliable.", "cross_sections": "Missed badly. 30 of 44 got a value. The 16 that release under three times their relaxation energy were off by a median factor of 10, and by up to 10⁵. The other 14 were off by a median factor of about 6,000, and by up to 10¹⁰ or more, nearly all too low, as were all 7 at attractive centres.", "barriers": "Missed. The cross-sections' own had a value for only 11, which missed by 0.02 eV on average, or as much as their size. Of the 16 classical barriers on the curves, 8 were under 0.1 eV, and the rest were 0.12 to 2.3 eV. So a high barrier or a small cross-section here doesn't show that the real capture is slow."}, "known_error": "A random sample, of 69 levels of 25 defects, was repeated in HSE06 in a cell about twice as large, at one k-point. In gaps over 2 eV the levels moved by 0.3% of the gap on average, the relaxation energies by 1.5% of their mean and the barriers by 5% of theirs. In narrower gaps those were 1.3%, 7% and 27%, the last mostly in a few cases. Cross-sections typically moved under twofold, but at worst by over 10⁵ (in Ge). By the later, fuller set of those repeats, about one in nine distances between the minima, and one in seven Huang–Rhys factors, moved by 10% or more. Searching 26 crossings in all coordinates changed their barriers by about 20% of their mean, and lowered 5 by over 0.1 eV. In a small cell, VASP's HSE06 repeated 172 sums of the two relaxation energies to 0.3% of their mean in the wider gaps, and to 0.5% in the narrower. In one more it ended in another electronic state, and was 55% higher. A barrier that rests on an extended curve is rough. Searching 61 defects again, with three times the random moves, found a lower state at 7 of their 183 stable charges (4%).", "definitions": "Q is the mass-weighted distance along the straight line from the higher charge's minimum (x = 0) to the lower's (x = 1). A charge's relaxation energy is its energy at the other's structure above its own minimum. Its phonon energy is from the cell's curvature along Q about that minimum, and its Huang–Rhys factor counts the phonons in its relaxation. A barrier on the curves is the least classical energy at which the two states meet, with the carrier at its band's edge. Tunnelling or a crossing off the line can make a real activation energy far lower, and a repulsive centre's field adds to it. Marcus's is (released − λ)²/4λ, for the mean relaxation energy λ, where the two are within twofold. A capture is inverted if it releases more than the final charge's relaxation energy. Light's energies are vertical ones, between the level and that band's edge. They're given where they lie in the gap and both charges keep the carrier on the defect, and don't show that it glows. A width is at half height, for a Gaussian. It takes one vibration along the line for all those in the cell, and so is narrower than they would give wherever soft and stiff ones both take part. A cross-section is for direct capture by many phonons alone, into one final structure, and is the coefficient over √(3kT/m), with the density-of-states mass. It leaves out capture through excited or hydrogen-like states, other vibrations, Auger capture and light, so a real one can be far larger. The carrier is taken to be in its band, though many oxides trap holes by themselves. A host's atom between the sites, with an empty site beside it, has sometimes just swung aside by about 1 Å, with its bonds whole. A small v is a vacancy.", "notes_with_values_in_HSE06_unless_they_name_another_method": ["Some of these results are doubtful; see the notes after them."], "band_gap_eV": {"HSE06": 5.59, "DD-r²SCAN": 6.65, "HISS": 6.62, "r²SCAN": 4.91}, "level_above_valence_band_eV": {"HSE06": 0.54, "DD-r²SCAN": 1.11, "HISS": 1.05, "r²SCAN": 0.07}, "distance_between_the_minima_u½Å": {"HSE06": 1.9, "DD-r²SCAN": 2.01, "HISS": 2.06, "r²SCAN": 1.74}, "longest_move_of_an_atom_Å": {"HSE06": 0.42, "DD-r²SCAN": 0.45, "HISS": 0.46, "r²SCAN": 0.38}, "part_of_each_relaxation_energy_from_ions_beyond_the_cell_eV": 0.2, "states": [{"charge": 1, "net_spin_μB": 1, "structure_in_HSE06": "One Be lies 0.37 Å from a 4-fold site of Al, with 3 N at 1.70 to 1.72 Å. A 4-fold site of Al is empty, 2.83 Å from the Be.", "relaxation_is_a_rough_one_from_an_extended_curve_in": "HSE06 and r²SCAN", "relaxation_energy_eV": {"HSE06": 0.96, "DD-r²SCAN": 1.15, "HISS": 1.33, "r²SCAN": 0.69}, "phonon_energy_meV": {"HSE06": 46, "DD-r²SCAN": 48, "HISS": 49, "r²SCAN": 43}, "Huang_Rhys_factor": {"HSE06": 18.0, "DD-r²SCAN": 21.0, "HISS": 25.0, "r²SCAN": 13.0}}, {"charge": 0, "net_spin_μB": 0, "structure_in_HSE06": "One Be lies on a 4-fold site of Al, with 4 N at 1.77 to 1.82 Å. A 4-fold site of Al is empty, 3.14 Å from the Be.", "relaxation_energy_eV": {"DD-r²SCAN": 1.15, "HISS": 1.25}, "phonon_energy_meV": {"HSE06": 63, "DD-r²SCAN": 64, "HISS": 64, "r²SCAN": 61}, "Huang_Rhys_factor": {"HSE06": 15.0, "DD-r²SCAN": 17.0, "HISS": 18.0, "r²SCAN": 12.0}}], "electron_capture": {"reaction": "Be_Al–v_Al(+1) + e⁻ → Be_Al–v_Al(0)", "centre": "attractive", "energy_released_eV": {"HSE06": 5.05, "DD-r²SCAN": 5.54, "HISS": 5.57, "r²SCAN": 4.84}, "barrier_rests_on_an_extended_curve_in": "HSE06, DD-r²SCAN, HISS and r²SCAN", "barrier_on_the_curves_eV": {"HSE06": "over 2.5", "DD-r²SCAN": "over 2.5", "HISS": "over 2.5", "r²SCAN": "over 2.5"}, "Marcus's_barrier_eV": {"HSE06": "over 2.5", "DD-r²SCAN": "over 2.5", "HISS": "over 2.5", "r²SCAN": "over 2.5"}, "emitted_light_eV": {"HSE06": 4.04, "DD-r²SCAN": 4.39, "HISS": 4.32, "r²SCAN": 4.03}, "doubts_on_the_cross_section": "In HSE06 the capture releases over three times its relaxation energy, where one vibration gives far too little, and other routes usually take over. The coupling was taken at a minimum beyond the stretch over which the curves follow one orbital, so it may be another orbital's. An attractive centre often captures much faster through its hydrogen-like states.", "direct_multiphonon_cross_section_at_300_K_cm²": {"HSE06": "under 1e-24", "DD-r²SCAN": "under 1e-24", "HISS": "under 1e-24", "r²SCAN": "under 1e-24"}, "in_HSE06": {"coupling_eV_per_u½Å": 0.012, "coupling_taken_at": "Be_Al–v_Al(+1)", "Sommerfeld_factor_at_300_K": 11.0}}, "hole_capture": {"reaction": "Be_Al–v_Al(0) + h⁺ → Be_Al–v_Al(+1)", "centre": "neutral", "energy_released_eV": {"HSE06": 0.54, "DD-r²SCAN": 1.11, "HISS": 1.05, "r²SCAN": 0.07}, "barrier_rests_on_an_extended_curve_in": "HSE06, DD-r²SCAN and r²SCAN", "barrier_on_the_curves_eV": {"HSE06": 0.07, "DD-r²SCAN": 0.0, "HISS": 0.02, "r²SCAN": 0.18}, "Marcus's_barrier_eV": {"HSE06": 0.05, "DD-r²SCAN": 0.0, "HISS": 0.01, "r²SCAN": 0.15}, "absorbed_light_that_frees_the_carrier_eV": {"HSE06": 1.55, "DD-r²SCAN": 2.26, "HISS": 2.3, "r²SCAN": 0.87}, "doubts_on_the_cross_section": "The coupling was taken at a minimum beyond the stretch over which the curves follow one orbital, so it may be another orbital's. A value over 2.7e-14 cm² passes what s-wave scattering allows at 300 K, so it only shows that the capture is very fast.", "direct_multiphonon_cross_section_at_300_K_cm²": {"HSE06": 1.1e-14, "DD-r²SCAN": 6.6e-14, "HISS": 4e-14, "r²SCAN": 1e-16}, "its_range_among_the_hybrids_in_decades": 0.8, "in_HSE06": {"coupling_eV_per_u½Å": 0.083, "coupling_taken_at": "Be_Al–v_Al(+1)", "Sommerfeld_factor_at_300_K": 1.0, "coefficient_at_300_K_cm³_per_s": 9.8e-08, "cross_section_cm²": {"150 K": 1.2e-14, "450 K": 1.1e-14}, "its_activation_energy_near_300_K_eV": 0.0}}, "agreement_between_methods": {"the_level_lies": {"in the gap's lower half": "HSE06, DD-r²SCAN, HISS and r²SCAN"}, "the_lower_barrier_on_the_curves_is": {"the hole's": "HSE06, DD-r²SCAN, HISS and r²SCAN"}, "the_electron's_capture_is": {"inverted": "HSE06, DD-r²SCAN, HISS and r²SCAN"}, "the_hole's_capture_is": {"not inverted": "HSE06, DD-r²SCAN, HISS and r²SCAN"}, "range_of_λ_among_the_hybrids_as_percent_of_its_mean": 27}, "atoms_in_HSE06": {"orbital_that_takes_the_carrier": "By Löwdin's projections at x = 0.5 and one k-point, which can make like atoms differ, it has 62% on N7 (mostly p) and 6% on N3 (mostly p), and 3% on the half of the atoms that is furthest from the defect.", "bonds_and_near_distances_that_change_most_Å_from_+1_to_0": ["N7–Be1 2.496 → 1.824", "N1–Be1 1.701 → 1.823", "N2–Be1 1.702 → 1.821", "N3–Be1 1.722 → 1.768", "Al1–N7 1.894 → 1.863", "Al2–N7 1.894 → 1.864"], "shortest_distances_between_a_vacancy's_neighbours_Å": ["N–N 3.44 → 3.45 (3.07 in the perfect crystal)", "N–N 3.51 → 3.52 (3.11 in the perfect crystal)", "N–N 3.52 → 3.52 (3.11 in the perfect crystal)", "N–N 3.52 → 3.53 (3.11 in the perfect crystal)", "N–N 3.56 → 3.54 (3.07 in the perfect crystal)", "N–N 3.57 → 3.56 (3.07 in the perfect crystal)"], "columns": "atom | place at x = 0, in Å from the defect's middle | move to x = 1, in Å | moments at x = 0 and 1, in μB | Bader charges likewise", "nearest_atoms": ["Be1 | -0.81 -0.47 1.06 | 0.01 0.01 0.42 | -0.01 -0.02 | 1.72 1.72", "N1 | -0.75 -2.15 0.85 | 0.00 -0.02 0.03 | 0.02 0.00 | -2.48 -2.47", "N2 | -2.24 0.43 0.85 | -0.02 0.01 0.03 | 0.02 0.00 | -2.48 -2.47", "N3 | 0.68 0.40 1.14 | 0.02 0.01 -0.01 | -0.68 -0.70 | -1.72 -1.75", "N4 | -0.95 -0.55 -1.74 | 0.00 0.00 -0.01 | 0.72 0.73 | -1.74 -1.73", "N5 | 2.56 -0.55 -1.74 | 0.01 0.00 0.00 | -0.73 -0.73 | -1.74 -1.74", "N6 | 0.81 2.50 -1.74 | 0.00 0.00 0.00 | 0.73 0.73 | -1.74 -1.74", "N7 | -0.73 -0.42 3.56 | -0.02 -0.01 -0.25 | 0.63 -0.06 | -1.79 -2.43", "Al1 | -0.74 -2.28 3.92 | 0.00 0.08 -0.04 | 0.02 0.00 | 2.48 2.48", "Al2 | -2.35 0.50 3.92 | 0.07 -0.04 -0.04 | 0.02 0.00 | 2.48 2.48", "Al3 | 0.86 0.50 3.94 | -0.08 -0.05 -0.05 | 0.01 -0.01 | 2.49 2.48", "N8 | -0.74 -2.23 5.82 | 0.00 0.00 -0.01 | 0.04 0.00 | -2.45 -2.48", "N9 | -2.30 0.47 5.82 | 0.00 0.00 -0.01 | 0.04 0.00 | -2.45 -2.48"]}, "curves_in_HSE06": {"columns": "x | Q in u½Å | the cell's energy in eV above its own minimum, of Be_Al–v_Al(+1) | of Be_Al–v_Al(0). Brackets mark a point that the curve leaves out, as one charge's electrons are changing their state there or before it, and a dash one that wasn't obtained.", "points": ["-1.62 | -3.08 | 2.594 | (3.216)", "-1.19 | -2.26 | 1.398 | (2.208)", "-0.79 | -1.50 | 0.606 | (1.529)", "-0.40 | -0.77 | 0.155 | (1.124)", "0.00 | 0.00 | 0.000 | (0.808)", "0.25 | 0.47 | 0.055 | 0.526", "0.50 | 0.95 | 0.210 | 0.276", "0.75 | 1.42 | 0.440 | 0.083", "1.00 | 1.90 | (0.691) | 0.000", "1.34 | 2.55 | (1.060) | 0.276", "1.48 | 2.81 | – | 0.645", "1.65 | 3.14 | – | 1.475", "1.80 | 3.41 | – | 2.691"]}, "repeats": {"HSE06_in_72_sites_at_one_k_point": {"note": "A relaxation energy is a rough one, from an extended curve.", "level_above_valence_band_eV": 0.45, "distance_u½Å": 1.84, "relaxation_energies_eV": [1.02, 1.01], "barriers_eV": {"electron": "over 2.5", "hole": 0.1}}, "HSE06_in_320_sites_at_one_k_point": {"note": "A relaxation energy is a rough one, from an extended curve.", "level_above_valence_band_eV": 0.55, "distance_u½Å": 1.93, "relaxation_energies_eV": [0.94, 1.0], "barriers_eV": {"electron": "over 2.5", "hole": 0.06}, "cross_sections_at_300_K_cm²": {"electron": "under 1e-24", "hole": 8.2e-15}}}, "host_crystal": {"primitive_cell_Å": ["3.1071 0.0000 0.0000", "-1.5536 2.6908 0.0000", "0.0000 0.0000 4.9789"], "supercell_matrix": [[-4, 0, 0], [1, -2, 2], [2, 5, 0]], "nearest_image_Å": 12.4, "means_over_directions_in_r²SCAN": {"optical_permittivity": 4.24, "static_permittivity": 8.23, "mean_longitudinal_optical_phonon_meV": 113}, "masses_of_one_band_and_valley_in_HSE06": {"electron": {"density_of_states": 0.3, "harmonic_mean": 0.3}, "hole": {"density_of_states": 1.6, "harmonic_mean": 0.64}}}, "notes_on_the_results": {"notes_with_values_in_HSE06_unless_they_name_another_method": ["This Be_Al–v_Al(+1) lies 0.94 eV above the lowest that was found at that charge, and so is metastable. The level between the two charges' lowest states is at 1.48 eV from the valence band's edge.", "The search for starts, in HSE06 or r²SCAN, met a state well under its own lowest Be_Al–v_Al(+1), at this charge or another, in which the host had rearranged further or another defect had formed. That state wasn't taken as a start.", "Be_Al–v_Al(+1) has opposed moments, and may be a broken-symmetry stand-in for its true spin state.", "In the search for starts Be_Al–v_Al(0) had another spin within 0.1 eV, so its spin is undecided.", "In r²SCAN the search's lowest Be_Al–v_Al(0) had a net spin of 2 μB, but that method's values here are at HSE06's spin.", "Be_Al–v_Al(0) has opposed moments, and may be a broken-symmetry stand-in for its true spin state.", "In HSE06, DD-r²SCAN, HISS and r²SCAN Be_Al–v_Al(0) changes its electronic state on the way to the conduction band, probably as its remaining hole hops to the carrier's atom. Its curve is extended from before that change.", "In DD-r²SCAN the carrier changes its orbital on the defect between the minima. The curves keep to one orbital, so barriers beyond that change are less sure.", "In r²SCAN the curves leave out one or more points at or between the minima, from where the energy or slope breaks from their trend, so barriers beyond that are less sure."]}, "run_times": ["HSE06 relaxation and search for lower electronic states in our DFT code, 4 runs (159 atoms): 18 to 27 s each on one H200.", "HSE06 in our DFT code: both charges' relaxations, the points of both curves, and the searches for lower electronic states, 3 runs (71 to 319 atoms): 79 to 363 s each on one H200.", "HSE06 relaxation of the perfect supercell, and band edges in the primitive cell, in our DFT code, 3 runs (72 to 320 atoms): 11 to 24 s each on one H200.", "HSE06 electron–phonon couplings with the band edges in our DFT code (159 atoms): 94 s on one H100.", "DD-r²SCAN in our DFT code: both charges' relaxations, the points of both curves, and the searches for lower electronic states (159 atoms): 179 s on one H200.", "DD-r²SCAN relaxation of the perfect supercell, and band edges in the primitive cell, in our DFT code (160 atoms): 17 s on one H200.", "HISS in our DFT code: both charges' relaxations, the points of both curves, and the searches for lower electronic states (159 atoms): 201 s on one H200.", "HISS relaxation of the perfect supercell, and band edges in the primitive cell, in our DFT code (160 atoms): 34 s on one H200.", "r²SCAN in our DFT code: both charges' relaxations, the points of both curves, and the searches for lower electronic states (159 atoms): 592 s on 32 vCPUs (AMD EPYC).", "r²SCAN relaxation of the perfect supercell, and band edges in the primitive cell, in our DFT code (160 atoms): 12 s on one H200.", "HSE06 electron–phonon couplings with the band edges in our DFT code (319 atoms): 315 s on one H200.", "two points in the RPA on HSE06's orbitals in our DFT code, in the small cell, 2 runs (71 atoms): 123 to 130 s each on one H200."]}